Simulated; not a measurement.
{"formula": "LaCoZr2N4", "space_group": "Cmcm", "property": "magnetic moments under pressure", "method": {"name": "r²SCAN, from cells of slightly less and more volume with the shape and atoms relaxed, at 0 K", "program": "dft", "known_error": "In our tests of r²SCAN on three strongly magnetic metals, the net moment's fall with pressure was within 12% of the measured one in two of them, but three times too small in YFe₂, and in 29 crystals whose d ln m/d ln V was 1 or more, another meta-GGA found no magnetic order in half, and typically differed by a factor of two in the rest."}, "notes": ["The remaining notes are on the crystal's structure and ground state.", "r²SCAN can give a metal moments that are too large, or that the real one lacks, and can choose the wrong order."], "caution": "The crystal's structure or ground state is in some doubt; see the notes after the results.", "structure": {"cell": {"a": 3.31, "b": 11.122, "c": 11.135}, "sites": [["La", "4c", 0, 0.0996, 0.25], ["Co", "4c", 0, 0.8376, 0.25], ["Zr", "8f", 0, 0.3667, 0.0528], ["N", "4a", 0, 0, 0], ["N", "4c", 0, 0.4346, 0.25], ["N", "8f", 0, 0.2653, 0.6109]], "relaxed_in": "r²SCAN", "starting_structure": "a calculated one from the Alexandria database"}, "values": {"log_moment_slope_with_log_volume": 0.8, "hydrostatic_bulk_modulus_GPa": 201}, "ground_state": {"method": "r²SCAN", "program": "dft", "energy_above_hull_meV_per_atom": 0, "magnetic_order": "antiferromagnetic"}, "notes_on_the_results": {"notes": ["With 2% less and more volume (steps of 0.02 in ln V), and the shape and atoms relaxed, in the same magnetic order, the pressure changes by +4.20 and −3.83 GPa, which is a bulk modulus of 201 GPa. Each 1% of volume changes a by 0.35%, b by 0.28% and c by 0.37%.", "The integral of the spin density's size, which is 0.29 μB per atom, changes by −1.66% when squeezed and by +1.55% when stretched, so d ln m/d ln V is 0.80.", "The remaining notes are on the crystal's structure and ground state.", "A non-collinear magnetic order, of which none was calculated, is likely to be lower.", "In its magnetic order, a distortion shifts atoms by up to 0.02 Å, which is averaged out in the structure that is given.", "The ground state's bands, in r²SCAN, touch or overlap only slightly, and that functional can close a real gap."]}, "run_times": {"this_property": ["r²SCAN relaxation in a fixed cell, 7 runs (64 atoms, 120 k-points, spin-polarised): from 3.5 min (4 steps) to 8.3 min (6 steps) on 16 vCPUs, summing to 37 min."]}}